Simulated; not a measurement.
{"formula": "NH4ZrSnF7", "space_group": "Pmna", "property": "refractive index and optical absorption", "method": {"name": "r²SCAN by independent particles, moved to HSE06's gap, without excitons, local fields, phonons or spin–orbit coupling", "program": "dft", "known_error": "In our tests on 54 crystals with direct gaps over 1.2 eV, it missed the refractive index measured below the gap by 3% on average, while Abbe numbers were about a quarter too high, and absorption near the edge was often only half the measured."}, "notes": ["The onsets rest on HSE06's gap, which is too narrow in such halides, and leave out excitons, which lower a real edge and so take back part of that error. In our tests on five, that gap lay from 1.5 eV under the measured edge of absorption to 0.3 above it.", "Coordinates of k are in the reciprocal axes of the conventional cell.", "The remaining notes are on the crystal's structure and ground state.", "The gap of a halide in r²SCAN is typically 25 to 35% too narrow, by our tests."], "structure": {"cell": {"a": 8.429, "b": 6.072, "c": 12.407}, "sites": [["N", "4g", 0.25, 0.2741, 0.25], ["H", "8i", 0.1566, 0.179, 0.2239], ["H", "8i", 0.213, 0.3729, 0.3115], ["Zr", "4h", 0, 0.251, 0.9173], ["Sn", "4h", 0, 0.2597, 0.5911], ["F", "4e", 0.1414, 0, 0], ["F", "4h", 0, -0.0021, 0.8092], ["F", "4h", 0, 0.3757, 0.073], ["F", "4h", 0, 0.3917, 0.4152], ["F", "4h", 0, 0.389, 0.76], ["F", "8i", 0.2338, 0.3428, 0.8963]], "relaxed_in": "r²SCAN", "starting_structure": "a measured one from the Crystallography Open Database"}, "values": {"refractive_index_at_long_wavelengths": 1.62, "electronic_permittivity": 2.64, "refractive_index_at_589_nm": 1.65, "refractive_index_at_589_nm_by_polarisation": {"along a": 1.64, "along b": 1.64, "along c": 1.66}, "birefringence_at_long_wavelengths": 0.015, "birefringence_at_589_nm": 0.016, "abbe_number": 40, "onset_of_direct_absorption_at_1_per_μm_eV": 5.43, "onset_above_band_gap_eV": 0.21, "onset_of_direct_absorption_at_10_per_μm_eV": 5.96, "direct_absorption_at_589_nm_per_μm": 0, "efficiency_of_an_ideal_solar_cell_0.5_μm_thick_by_direct_absorption_percent": 0.0}, "ground_state": {"method": "r²SCAN", "program": "dft", "energy_above_hull_meV_per_atom": 0, "magnetic_order": "none"}, "notes_on_the_results": {"notes": ["Every transition is moved up by 0.93 eV, which makes the least direct gap 5.41 eV, as in HSE06. The band gap in HSE06 is 5.22 eV, and without phonons nothing is absorbed between the two.", "The transition across r²SCAN's least direct gap, at a point near k = (0.01, 0.11, 0.02), is weak: its Kane energy 2|p|²/m is 0.06 eV, as a mean over polarisations (0.19 along a, 0.00 along b and 0.00 along c). The first transition at that point whose mean Kane energy is 1 eV or more lies 0.68 eV higher.", "The polarisations' onsets lie close together: their spread, from where one reaches 1 per μm to where all do, is 0.06 eV.", "Up to 12 eV, the mean ε₂, smoothed by 0.1 eV, has peaks of 2.5 at 6.1 eV, 3.1 at 6.9 eV and 2.5 at 9.9 eV."]}, "run_times": {"this_property": ["HSE06 single point with band energies (56 atoms, 12 k-points, bands at 8 k-points): 55 s on 16 vCPUs (AMD EPYC).", "r²SCAN single point with independent-particle optics (56 atoms, 36 k-points, 18-point k-mesh for the optics, 334 bands, k·p interpolation between the k-points): 80 s on 16 vCPUs (AMD EPYC).", "r²SCAN single point with independent-particle optics (56 atoms, 36 k-points, 1 k-point for the optics, 109 empty bands): 57 s on 16 vCPUs (AMD EPYC).", "Together these used 51 vCPU-minutes."]}}